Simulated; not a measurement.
{"material": "amorphous As₃₈Ge₃₁Se₃₁", "nominal_atomic_percent": {"As": 38.0, "Ge": 31.0, "Se": 31.0}, "how_its_cells_were_made": "A learned potential (a NEP) cooled 6 melts of about 100 atoms (starting temperature 1200 K) at 0.7 K/ps, under 0.3 GPa, and another, PET-MAD, annealed them. VASP, in r²SCAN+rVV10 without spin, then relaxed each glass's atoms and volume at 0 K. The melts were cooled under a load, which was chosen to bring six trial glasses near their measured densities. So fast a quench leaves more disorder than a real glass has, and the composition may really crystallise or unmix.", "cell": "Number 3 of 6. One cell's values scatter about the glass's.", "atoms_in_the_cell": {"As": 38, "Ge": 31, "Se": 31}, "structure": {"method": "A learned potential's quench, last relaxed in r²SCAN+rVV10 by our DFT code.", "cubic_cell_side_angstrom": 13.808, "positions_angstrom": {"As": [[2.04, 8.84, 2.63], [7.05, 3.82, 13.24], [13.75, 8.26, 13.13], [11.93, 2.45, 10.02], [13.34, 10.45, 12.0], [10.11, 12.36, 11.78], [9.54, 7.23, 4.49], [8.09, 3.61, 5.77], [2.51, 10.22, 13.68], [1.7, 3.52, 11.36], [7.29, 3.01, 3.42], [8.35, 2.64, 9.61], [6.19, 5.23, 2.88], [10.85, 11.45, 8.35], [1.93, 10.33, 11.23], [13.42, 4.43, 10.47], [5.65, 10.8, 1.83], [2.28, 7.82, 11.09], [4.78, 8.25, 4.32], [6.36, 9.45, 5.92], [12.69, 0.63, 11.46], [4.22, 5.26, 11.76], [0.98, 2.09, 1.14], [10.6, 8.69, 6.23], [12.77, 1.96, 7.71], [10.3, 13.46, 9.62], [13.76, 9.54, 1.53], [5.43, 5.98, 5.1], [6.25, 3.87, 9.31], [6.25, 8.45, 2.28], [3.84, 7.4, 13.0], [10.45, 5.51, 8.89], [8.51, 10.57, 7.8], [7.81, 6.08, 5.89], [4.61, 3.4, 13.4], [13.29, 5.62, 6.34], [7.96, 8.59, 9.17], [6.66, 5.31, 11.3]], "Ge": [[9.57, 8.98, 11.07], [12.62, 1.08, 1.44], [7.64, 1.86, 11.84], [7.97, 6.11, 8.47], [3.63, 10.91, 3.55], [4.88, 11.09, 13.22], [0.83, 11.95, 6.38], [5.61, 9.07, 9.95], [9.16, 0.4, 13.06], [11.52, 7.25, 13.14], [7.92, 9.05, 4.02], [7.58, 13.12, 4.47], [11.26, 1.53, 13.27], [4.5, 1.16, 2.18], [11.45, 3.57, 3.71], [2.51, 2.17, 9.5], [0.17, 4.34, 1.3], [12.58, 9.27, 4.86], [7.78, 0.47, 8.44], [4.91, 1.82, 9.76], [11.71, 5.05, 0.45], [0.21, 4.06, 8.08], [8.14, 11.3, 1.23], [3.99, 4.45, 1.75], [1.72, 12.47, 0.52], [11.72, 9.94, 10.13], [0.82, 1.63, 12.56], [11.82, 7.1, 7.63], [7.25, 12.02, 9.36], [0.97, 0.69, 8.21], [1.15, 8.63, 4.92]], "Se": [[11.54, 1.2, 3.55], [1.9, 0.24, 6.03], [0.28, 12.27, 8.7], [5.78, 11.75, 5.64], [2.04, 5.87, 1.09], [9.18, 10.97, 3.53], [4.98, 11.26, 9.36], [5.44, 0.79, 7.72], [12.82, 11.66, 4.86], [7.99, 11.22, 11.58], [1.66, 6.62, 6.1], [10.73, 3.74, 12.55], [10.51, 3.86, 5.89], [2.31, 10.11, 6.41], [10.15, 6.52, 11.11], [9.7, 8.74, 13.53], [2.55, 3.78, 7.74], [5.76, 1.38, 4.42], [5.72, 0.49, 11.58], [12.0, 8.36, 2.73], [8.11, 13.77, 1.32], [13.18, 8.38, 9.05], [2.66, 13.13, 2.7], [10.06, 4.67, 2.14], [5.79, 8.78, 12.41], [13.59, 4.55, 3.65], [3.12, 2.94, 3.3], [8.97, 0.16, 6.41], [3.93, 7.56, 9.3], [2.46, 13.71, 12.44], [13.12, 12.59, 0.95]]}}, "density": {"method": "The volume that VASP's r²SCAN+rVV10 gave after the learned potential's quench.", "known_error": "It was about 4% under the measured density in 32 chalcogenide glasses and films.", "g_per_cm3": 4.76}, "thermal_conductivity": {"method": "Calculated by the harmonic theory of Allen and Feldman, in r²SCAN+rVV10 without spin, by our plane-wave PAW DFT code. That relaxed the cell's atoms again at its volume, to 0.003 eV/Å, and found its force constants by perturbation theory, at 300 eV and Γ. They were interpolated to 4×4×4 wavevectors. The long-ranged forces of the Born charges are left out in this cell, where the filled and empty levels at that k-point, which may be a defect's, lie within 0.5 eV, and the levels there are smeared by 0.05 eV. A mode's diffusivity sums its couplings to the others by the heat flux, and we gave that sum's delta function a Gaussian's standard deviation of 0.46 meV, which is four spacings of the lower half of the modes. The modes have Bose–Einstein statistics, and the structure is frozen at every temperature. Anharmonicity, the long free paths of sound waves, any electrons' heat and a film's interfaces are left out.", "known_error": "It usually reads low, and it failed its check on changes. For about 35 chalcogenide glasses and films at room temperature, it gave a median of about 0.75 of the measured value, and 0.6 to 1.15 for eight in ten. Most bulk selenides read about 0.7, as did Ge₂Sb₂Te₅, the best-measured film, while one laboratory's films and two Te-rich glasses mostly read high. It followed the changes among bulk Ge–Ga–Se glasses, but among like tellurides it did worse than assuming none. Other temperatures are unchecked, and many such glasses soften or crystallise below 600 K.", "at_300_k_w_per_m_k": 0.187, "along_x_y_and_z_at_300_k_w_per_m_k": [0.186, 0.2, 0.174], "by_temperature_w_per_m_k": {"100 K": 0.165, "150 K": 0.177, "200 K": 0.183, "250 K": 0.185, "300 K": 0.187, "400 K": 0.188, "500 K": 0.189, "600 K": 0.189}}, "run_times": ["r²SCAN+rVV10 relaxation, perturbation theory and Allen–Feldman sums in our DFT code (100 atoms): 627 s on 16 vCPUs (AMD EPYC)."]}